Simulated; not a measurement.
{"property": "adsorption energy", "adsorbate": "Pt(MeCp)Me3", "adsorbate_name": "trimethyl(methylcyclopentadienyl)platinum", "adsorbate_formula": "C9H16Pt", "surface": "bare Ru(0001)", "series": ["Adsorption of Pt(MeCp)Me3 on the close-packed faces of bare metals, changing the metal", "Adsorption of Pt(MeCp)Me3 on the metals, nitrides and oxides that meet in selective deposition, changing the surface", "Adsorption of Pt(MeCp)Me3 on Ru(0001), changing how the surface is ended"], "definition": "The energy of the slab with one adsorbate, less those of the relaxed clean slab and the free adsorbate, so that a negative one means binding. It has no zero-point, thermal or spin–orbit term.", "method": "Plane-wave PAW DFT, with a dipole correction and Gaussian smearing of 0.2 eV, extrapolated to none. r²SCAN+rVV10 relaxed the slabs at a cutoff of 570 eV with a shifted 2×2 mesh, and their energies are single points with a shifted 3×3 mesh. rev-vdW-DF2 and vdW-DF2 each relaxed the lowest structure and its references again, with no search of its own (so a looser form may be lower in it) and with the slab scaled to its own lattice, at 510 eV (570 for vdW-DF2). The free adsorbate is in a box, at Γ with 0.01 eV of smearing, relaxed from a conformer that the learned potential OrbMol chose. The DFT code's cutoffs are the middle of a smooth edge, and its single points have its search for lower electronic states. The slab's runs have no spin.", "slab": "The slab was cut from the bulk crystal, with 4 atomic layers. The lowest 2 are held at the bulk's places. Its cell has 64 Ru, and one adsorbate on one side, which is 0.99 per nm².", "search": "The learned potential PET-MAD with D3 and another learned potential proposed poses from 240 starts and 48 further moves. DFT took a few steps in 14 trials, and went on to relax 6. The search was for the whole molecule, and didn't look for its reactions, whose products may lie much lower. A further search with PET-MAD, from 80 more starts, let the molecule's ligands slip on its metal, and DFT's trials include its best whole poses. Starts were put in contact, so a barrier may lie between the gas and a structure here.", "known_errors": "Against 16 measured energies of NH₃ and small organic molecules on Cu, Ag, Au and Pt, r²SCAN+rVV10 failed our check. It missed them by 0.22 eV on average (31% of their mean), always binding too strongly, and changes between like cases by 0.22 eV (42%). The other methods' errors in the energies were 11% in rev-vdW-DF2, 34% in vdW-DF2 and 55% in RPBE (4 cases). None of those adsorbates had Pt. Against the RPA on its own structures, on Cu, Ru, Mo and TiN, r²SCAN+rVV10 bound molecules more strongly by 0.42 eV on average (44%, in 38 cases), and atoms and radicals by 0.45 eV (12%, in 17). rev-vdW-DF2 did so by 21% and 13%. In 70 random cases, two searches that were at least as thorough as this one differed by over 0.05 eV in five (by up to 1.2 eV, or about 50%), and in a sixth only one of them found a minimum with the molecule whole. So a lower structure is missed in a few per cent or more. In 25 cases, 1.3 to 2 times the area moved the energy by 0.02 eV on average (1%), and 0.19 at most. On ten metallic faces two more held layers moved CO's and O's energies by 0.06 eV on average (2%), and by 0.13 at most.", "notes": ["A ligand has slipped or loosened, so that 4 of the molecule's 8 Pt–C bonds are still near a normal length."], "doubts": ["Some of these results are doubtful; see the notes after them."], "adsorption_energy_eV": {"r²SCAN+rVV10": -2.68, "rev-vdW-DF2": -2.2, "vdW-DF2": -0.9}, "agreement": "The 3 functionals agree on the sign. They span 1.78 eV, or 66% of r²SCAN+rVV10's value.", "lower_product_from_another_start": {"about": "So in r²SCAN+rVV10 the whole adsorbate is at best metastable. The barrier to this wasn't calculated and may be high, and other products may lie lower.", "binding": "It is split into C2H6Pt (bonded to the surface's Ru), C6H7 (bonded to the surface's Ru) and CH3 (bonded to the surface's Ru). Within the adsorbate 6 Pt–C bonds opened.", "energy_from_the_same_zero_eV": {"r²SCAN+rVV10": -5.11, "rev-vdW-DF2": -4.63, "vdW-DF2": -2.92}}, "in_r²SCAN+rVV10": {"geometry": {"about": "A bond here is a distance within 0.4 Å of the sum of two covalent radii, or 0.3 Å with H.", "binding": "Its Pt is bonded to 3 Ru of the surface; 2 of its C are each bonded to 2 Ru of the surface; 3 of its H are each bonded to 1 Ru of the surface. Within the adsorbate 4 Pt–C bonds opened.", "bonds_to_the_surface": {"adsorbate Pt (which had bonds to 8 C) to surface Ru": {"ang": [2.66, 2.71, 2.86], "bond_index_ICOBI": [0.26, 0.22, 0.15]}, "adsorbate C (which had bonds to 2 C, 1 H and 1 Pt) to surface Ru": {"ang": [2.2, 2.28, 2.29, 2.44], "bond_index_ICOBI": [0.36, 0.26, 0.29, 0.17]}, "adsorbate H (which had bonds to 1 C) to surface Ru": {"ang": [1.91, 1.97, 2.0], "bond_index_ICOBI": [0.1, 0.08, 0.07]}}, "height_of_its_lowest_C_over_the_outermost_Ru_ang": 1.87, "its_most_changed_bonds_free_and_adsorbed_ang": {"Pt–C": [[2.332, 4.264], [2.349, 4.168], [2.328, 3.242], [2.327, 3.113]], "C–C": [[1.413, 1.499], [1.428, 1.361], [1.421, 1.467], [1.431, 1.468]], "C–H": [[1.079, 1.149], [1.079, 1.139], [1.091, 1.131], [1.079, 1.095]]}, "largest_move_in_the_slab_but_for_H_ang": {"Ru": 0.1}, "shortest_distance_to_its_periodic_images_ang": 2.65}, "parts_of_the_energy_eV": {"straining_the_slab": 0.15, "straining_the_adsorbate": 5.59, "between_its_periodic_images_without_the_slab": -0.06, "joining_the_two_in_those_shapes": -8.36}, "rVV10's_term_within_the_whole_eV": -1.28, "bader_charges_e": {"net_on_the_adsorbate's_atoms": -1.0, "at_its_closest_bonds_before_and_after": {"adsorbate Pt (which had bonds to 8 C)": [0.55, 0.24], "adsorbate C (which had bonds to 2 C, 1 H and 1 Pt)": [-0.12, -0.21], "adsorbate H (which had bonds to 1 C)": [0.05, 0.01], "surface Ru": [-0.06, 0.11]}}, "dipole_of_the_free_adsorbate_debye": 1.8, "work_function_clean_and_covered_eV": [5.15, 3.99], "d_band_centre_of_the_clean_site_from_the_fermi_level_eV": {"Ru": -1.59}, "other_relaxed_structures": [{"binding": "2 of its C are each bonded to 2 Ru of the surface; 4 of its H are each bonded to 1 Ru of the surface; its Pt is bonded to 1 Ru of the surface; 2 of its C are each bonded to 1 Ru of the surface. Within the adsorbate 2 Pt–C bonds opened.", "closest_bonds": ["adsorbate C (which had bonds to 2 C, 1 H and 1 Pt) to surface Ru, 2.18 Å", "adsorbate C (which had bonds to 2 C, 1 H and 1 Pt) to surface Ru, 2.20 Å"], "energy_from_the_same_zero_eV": -1.84}, {"binding": "4 of its C are each bonded to 1 Ru of the surface; 1 of its H is bonded to 1 Ru of the surface.", "closest_bonds": ["adsorbate C (which had bonds to 2 C, 1 H and 1 Pt) to surface Ru, 2.26 Å", "adsorbate C (which had bonds to 2 C, 1 H and 1 Pt) to surface Ru, 2.29 Å"], "energy_from_the_same_zero_eV": -1.77}, {"binding": "2 of its H are each bonded to 1 Ru of the surface.", "closest_bonds": ["adsorbate H (which had bonds to 1 C) to surface Ru, 1.99 Å", "adsorbate H (which had bonds to 1 C) to surface Ru, 2.00 Å"], "energy_from_the_same_zero_eV": -1.23}], "structure": {"about": "In Å, from the slab's nearest atom, with z along the outward normal.", "cell_ang": [[10.788, 0.0, 0.0], [-5.394, 9.343, 0.0], [0.0, 0.0, 27.0]], "adsorbate": ["Pt 2.47 -3.18 2.24", "C 2.95 -0.37 3.50", "C 3.10 0.87 2.98", "C 4.07 1.92 3.36", "C 2.08 1.05 1.93", "C 1.32 -0.18 1.86", "C 1.87 -1.14 2.86", "H 3.56 -0.77 4.30", "H 4.76 2.14 2.53", "H 4.67 1.62 4.22", "H 3.57 2.87 3.59", "H 1.52 2.04 1.96", "H 0.17 -0.08 1.90", "H 1.11 -1.52 3.55", "C 4.57 -2.79 2.58", "H 5.04 -1.83 2.37", "H 5.26 -3.60 2.31", "H 4.47 -2.83 3.68", "C 0.48 -3.80 2.55", "H 0.11 -4.72 2.00", "H -0.30 -3.03 2.50", "H 0.49 -4.19 3.57", "C 2.96 -5.19 2.71", "H 3.02 -5.00 3.80", "H 2.19 -5.94 2.54", "H 3.94 -5.57 2.39"], "nearest_atoms_of_the_slab": ["Ru 0.00 0.00 0.00", "Ru 1.39 2.39 0.02", "Ru 0.02 -4.63 0.00", "Ru 2.69 0.10 0.05", "Ru 5.45 -4.64 -0.04", "Ru 4.05 -2.32 0.02", "Ru 1.40 -2.33 -0.04", "Ru 4.10 2.38 -0.03", "Ru 2.73 -4.64 -0.02", "Ru 4.06 -6.99 -0.03", "Ru -1.37 -2.31 -0.03", "Ru 1.38 -7.01 -0.03", "Ru 6.80 -2.29 -0.03", "Ru 5.44 0.04 -0.03", "Ru -2.68 0.04 -0.02", "Ru -2.68 -4.62 -0.03"]}}, "as_the_other_functionals_relaxed_it": {"rev-vdW-DF2": {"lattice_longer_by_percent": 0.5, "bond_from_its_Pt_to_Ru_ang": 2.67}, "vdW-DF2": {"lattice_longer_by_percent": 3.6, "binding": "Its Pt is bonded to 3 Ru of the surface; 1 of its C is bonded to 1 Ru of the surface. Within the adsorbate 4 Pt–C bonds opened.", "bond_from_its_Pt_to_Ru_ang": 2.72}}, "orbital_levels_from_the_vacuum_eV": {"about": "An empty level within 1.2 eV of the vacuum is left out.", "r²SCAN+rVV10": {"free_adsorbate": {"highest_filled": -5.28}}}, "notes_on_the_results": {"doubts": ["It counts as whole, but has 4 Pt–C bonds stretched by over 18%, and so has gone part of the way to a reaction."]}, "runs_below": "They are those on the slab with its adsorbate, and any that ran out of memory. The references' had like inputs, and are left out with their warnings. The first steps were stopped after six on purpose, which the DFT code can call a failure.", "run_times": ["relaxations with a learned potential, and not DFT (90 atoms): 36 s on one shared H100.", "search for poses with the learned potential PET-MAD-S 1.6.0 and D3, 2 runs (90 atoms): 1,606 to 1,711 s each on 16 vCPUs (AMD EPYC).", "r²SCAN+rVV10 first steps from several poses in the DFT code, 4 runs (90 atoms): 690 to 1,694 s each on 8 vCPUs (AMD EPYC, Intel Xeon).", "r²SCAN+rVV10 relaxation, 6 runs (90 atoms): 322 to 1,243 s each on 8 vCPUs (AMD EPYC, Intel Xeon).", "run in the DFT code that needed more memory: 1,627 s on 8 vCPUs (Intel Xeon).", "r²SCAN+rVV10 single point (90 atoms): 354 s on 16 vCPUs (AMD EPYC).", "r²SCAN+rVV10 single point, 4 runs (90 atoms): 435 to 605 s each on 8 vCPUs (AMD EPYC, Intel Xeon).", "rev-vdW-DF2 relaxation, 2 runs (90 atoms): 469 to 625 s each on 8 vCPUs (AMD EPYC).", "rev-vdW-DF2 single point, 2 runs (90 atoms): 144 to 198 s each on 8 vCPUs (AMD EPYC, Intel Xeon).", "vdW-DF2 relaxation, 2 runs (90 atoms): 896 to 1,118 s each on 8 vCPUs (AMD EPYC).", "vdW-DF2 single point, 2 runs (90 atoms): 158 to 234 s each on 8 vCPUs (AMD EPYC, Intel Xeon)."]}